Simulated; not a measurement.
{"formula": "Li3Ru2O6", "space_group": "C2/m", "property": "Bader charges", "method": {"name": "r²SCAN, with Bader's analysis of the density", "program": "our DFT code", "known_error": "In our tests on over 100 crystals, our DFT code's and VASP's mean charges of an element differed by 0.01 e in the median, and by about 0.3 e at most, in perchlorates, where our DFT code's match a calculation with all the electrons."}, "notes": ["Sites are numbered by element in the order of the structure's list, and are given only where an element's atoms differ by 0.05 e or more.", "A Bader charge is not an oxidation state: in a salt it's usually smaller, and in an alloy it also counts how the atoms share the space.", "Our own script averages the atoms' charges, and gives any maximum of the density on a bond between two like atoms of a non-metal or metalloid to those atoms.", "The remaining notes are on the crystal's structure and ground state.", "r²SCAN can choose the wrong magnetic order, or give one to a crystal that really has none."], "caution": "The crystal's structure or ground state is in some doubt; see the notes after the results.", "values": {"mean_charges_e": {"Li": 0.91, "Ru": 1.87, "O": -1.07}, "charges_of_unlike_sites_e": {"O1": -1.05, "O2": -1.09}, "mean_basin_volumes_Å3": {"Li": 2.9, "Ru": 10.1, "O": 12.7}}, "structure": {"cell": {"a": 5.104, "b": 8.488, "c": 5.066, "beta": 106.85}, "sites": [["Li", "2a", 0, 0, 0], ["Li", "4h", 0, 0.1654, 0.5], ["Ru", "4g", 0, 0.3519, 0], ["O", "4i", 0.2554, 0, 0.7472], ["O", "8j", 0.2321, 0.1807, 0.2121]], "relaxed_in": "r²SCAN", "starting_structure": "a calculated one from the Open Quantum Materials Database"}, "ground_state": {"method": "r²SCAN", "program": "our DFT code", "energy_above_hull_meV_per_atom": 60, "magnetic_order": "antiferromagnetic"}, "notes_on_the_results": {"notes": ["The remaining notes are on the crystal's structure and ground state.", "The pattern of the opposed spins is in doubt, since the order that was lowest in rougher runs seems to lack a change of structure by which the ground state gained.", "In its magnetic order, a distortion strains the crystal by up to 0.6% and shifts atoms by up to 0.03 Å, which is averaged out in the structure that is given.", "Without a U, the gap in r²SCAN of a compound with moments on an open d shell can be several times too narrow.", "The ground state leaves out spin–orbit coupling, which is strong on Ru, and can change or remove the moments, and with them the order and any gap."]}, "run_times": {"this_property": ["Our DFT code, r²SCAN single point with Bader charges (22 atoms, 256 k-points, spin-polarised): 23 s on 16 vCPUs (AMD EPYC)."]}}